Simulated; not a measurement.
{"formula": "V2O5", "space_group": "Pmmn", "property": "a calculation that gave no result", "of": {"calculation": "band gap's change with temperature"}, "method": {"name": "the non-adiabatic theory of Allen, Heine and Cardona, with r²SCAN's electrons and harmonic phonons from displaced atoms in a supercell", "program": "VASP 6.6.1, and our DFT code for the ground state and the response to a field"}, "notes": ["The remaining notes are on the crystal's structure and ground state.", "A real form can lie above another if it is made at high pressure or temperature. DFT can also misrank two forms, as r²SCAN puts rutile above anatase, and hcp Co above bcc.", "In our tests on thirteen oxides of pentavalent V, the gap in r²SCAN was from 13% narrower than the measured one to 30% wider, and more often wider."], "caution": "The crystal's structure or ground state is in some doubt; see the notes after the results.", "structure": {"origin_choice": 2, "cell": {"a": 3.535, "b": 11.564, "c": 4.222}, "sites": [["V", "4e", 0.25, 0.1018, 0.1118], ["O", "2a", 0.25, 0.25, 1.0064], ["O", "4e", 0.25, 0.1032, 0.4852], ["O", "4e", 0.25, 0.5687, 0.9962]], "relaxed_in": "r²SCAN+rVV10", "starting_structure": "a calculated one from the Materials Project"}, "ground_state": {"method": "r²SCAN+rVV10", "program": "our DFT code", "energy_above_hull_meV_per_atom": 13, "magnetic_order": "none"}, "notes_on_the_results": {"notes": ["In VASP's runs for the vibrations, its electrons didn't reach self-consistency within our tolerance and number of steps.", "The remaining notes are on the crystal's structure and ground state.", "The crystal's relaxation moved far from the starting structure.", "The crystal lies 13 meV per atom above another structure of this formula, one from our own calculations in space group P4/n."]}, "run_times": {"this_calculation": ["Our DFT code, r²SCAN single point (14 atoms, 100 k-points): 9 s on 4 vCPUs (AMD EPYC).", "Our DFT code, r²SCAN DFPT permittivity and Born charges with their ground state (14 atoms, 100 k-points, further k-points of its own for the field's response): 14 s on 16 vCPUs (AMD EPYC).", "The learned potential PET-OMAD, relaxation, and quasi-harmonic phonons in supercells (14-atom unit cell): 2.9 min on 4 vCPUs (AMD EPYC)."]}}